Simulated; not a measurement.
{"formula": "Ir2AuZn3", "space_group": "Cmmm", "property": "surface energy and work function", "of": {"face": "(1 1 0)", "termination": "half a plane of Au, with Zn at 0.70 Å beneath it as cut"}, "method": {"name": "r²SCAN on a slab", "program": "dft", "known_error": "In our r²SCAN tests, work functions were 0.2 eV too low on average and up to 0.7 (37 faces of 16 crystals), and five elements' mean surface energies within 21% of measurement; compounds' are untested."}, "notes": ["The surface stress is rough: in our test on one face of a metal, it went from 0.8 to 1.9 N/m with the mesh and the thickness.", "The cut leaves half of one plane on each side, and a face that ends in a whole plane can have very different values.", "The cut breaks 19.0 Au–Zn (2.63 to 2.73 Å), 19.0 Ir–Zn (2.64 Å), 14.2 Zn–Zn (2.84 to 3.07 Å), 9.5 Ir–Au (2.95 Å) and 4.7 Ir–Ir (3.08 Å) bonds per nm², for the two new faces together.", "The slab is bare and stoichiometric. A learned potential (PET-OMat) chose its cut and starting positions, from which r²SCAN relaxed it. A reconstruction may have been missed, and no other thickness was tried.", "The values leave out spin–orbit coupling."], "structure": {"cell": {"a": 4.218, "b": 12.714, "c": 3.15}, "sites": [["Ir", "4i", 0, 0.3382, 0], ["Au", "2a", 0, 0, 0], ["Zn", "2c", 0.5, 0, 0.5], ["Zn", "4j", 0, 0.1751, 0.5]], "relaxed_in": "r²SCAN", "starting_structure": "a calculated one from the Alexandria database", "slab": {"atoms": 48, "thickness_A": 16.0, "surface_cell": {"a": 3.15, "b": 13.39, "gamma": 90.0}}}, "values": {"surface_energy_J_per_m2": 1.77, "work_function_eV": 4.6, "tensile_surface_stress_averaged_over_directions_N_per_m": 2.7, "outer_atoms_move_out_from_slab_middle_A": {"Au": -0.1}}, "ground_state": {"method": "r²SCAN", "program": "dft", "energy_above_hull_meV_per_atom": 0, "magnetic_order": "none"}, "notes_on_the_results": {"notes": ["Another cut of this face gives 1.78 J/m², as the mean of its two sides."]}, "run_times": {"this_property": ["The learned potential PET-OMat, first guess at the structure, which DFT may not use (6 atoms): 12 s on 4 vCPUs (Intel Xeon).", "The learned potential PET-OMat, screening and relaxations of candidate slabs, 3 runs (at most 112 atoms): from 26 s (1 face) to 3.5 min (13 faces) on 16 vCPUs, summing to 4.5 min.", "r²SCAN relaxation in a fixed cell, 4 runs (cell with vacuum): from 24 s (12 atoms, 108 k-points, 3 steps) to 97 s (48 atoms, 36 k-points, 4 steps) on 16 vCPUs (Intel Xeon), summing to 3.8 min.", "r²SCAN single point, 7 runs: from 18 s (6 atoms, 2,574 k-points) to 2.8 min (48 atoms, 90 k-points, cell with vacuum) on 16 vCPUs (Intel Xeon), summing to 7.6 min.", "r²SCAN single point (12 atoms, 234 k-points, cell with vacuum): 2.9 min on 4 vCPUs (Intel Xeon).", "Together these used 4.4 vCPU-hours.", "These runs were for 4 cuts of its faces together."]}}